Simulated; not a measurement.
{"material": "Hf0.5Zr0.5O2 with Al on 6.25% of the cation sites, Gd on 6.25% of the cation sites and compensating vacancies on 3.12% of the O sites, stress-free", "series": ["Hf0.5Zr0.5O2 with 2 X on cation sites, 2 Gd on cation sites and 2 anion vacancies, in a cell of 32 formula units, stress-free: the element X changes", "Hf0.5Zr0.5O2 with 2 Al on cation sites, 2 X on cation sites and 2 anion vacancies, in a cell of 32 formula units, stress-free: the element X changes", "Hf0.5Zr0.5O2 with n Al on cation sites, n Gd on cation sites and n anion vacancies, in a cell of 32 formula units, stress-free: the number n changes", "Fluorite oxides with 2 Al on cation sites, 2 Gd on cation sites and 2 anion vacancies, in a cell of 32 formula units, stress-free: the host changes"], "method": "Plane-wave PAW DFT in our DFT code, with static nuclei, in a neutral periodic cell of 32 formula units, Hf14Zr14Al2Gd2O62. Structures were searched with the learned potential PET-MAD, which also proposed the steps, and relaxed on r²SCAN+rVV10's forces at the k-point (¼, ¼, ¼). Values in r²SCAN, PBEsol and LDA are each relaxed again in that functional, on its own lattice, and HSE06's are single points on the r²SCAN+rVV10 structures. Energies, gaps and charges are taken on four k-points that include Γ, after a search for lower electronic states, which also tries spin in the main method, and in the others if the gap is narrow. A gap is between the last filled and the first empty level there, a defect's included. The smooth cutoff is centred at 570 eV, or 510 eV in HSE06. The cell's edges are free and its angles held, but for the monoclinic phase's own. The polar phase's long axis is a, its polar and spacer layers alternate along b, and its polar axis is c. Space groups are those of the pure oxides. Each phase was tested for a plateau by relaxing its atoms further, towards 0.001 eV/Å, and then its cell if they moved, and any fall of over 0.5 meV per formula unit was kept. The cations are in one fixed quasi-random arrangement. The 4f shell of Gd is held in the core. Coordinations are Hoppe's effective ones, with their weighted bond lengths. PET-MAD tried each compensating vacancy or guest anion on each site in turn, separately in each stress-free phase. With several such vacancies that reaches only a few of their arrangements, so a phase's lowest one may lie several to tens of meV per formula unit under the one that is given. The search for the tetragonal phase leans against forms in which Hf and Zr lose their eighth bond, and of two searches for a sevenfold phase, one that keeps it whole is preferred to one that half collapses. Two cells' levels are lined up by the mean electrostatic potential at their O atoms. There is no vibrational, surface or interface energy.", "known_errors": ["The checks against measurements give mean differences, for r²SCAN+rVV10 unless another method is named. Our marks were set beforehand. A value's is in brackets, and changes between compositions or stresses have to be within 50% of their size, with 80% going the right way.", "The polar phase's lattice constants, against measured ones of HfO2 with Ce, Y or Zr and of ZrO2: 0.6% off on 16 values (mark 1%). This met our marks.", "The HSE06 gap, against a film of Hf0.5Zr0.5O2: 6% too high on 1 value (mark 10%). This met our marks.", "The tetragonal phase's energy over the monoclinic's at 0 K, against the heats of that change in hot HfO2 and ZrO2: 28% too high on 2 values (mark 30%); the change is 98% off. This missed our marks.", "Whether the dopants with which one lab found a high remanent polarisation (Y, La, Sr, Ba, Nd, Sm and Er) favour polar over monoclinic HfO2, at 6.25%, more than those with a low one (Al, Ga, In, Mg, Co and Ni): 42 of 42 pairs go the right way. This met our marks. The order within either group wasn't tested.", "Which way HfO2's phases move with more Y, Sr, Ba, Mg or Ce, against experiment: 5 of 6 go the right way. This met our marks. The wrong one is Mg's.", "Other dopants weren't checked, nor the effects of vacancies or strain.", "VASP's r²SCAN+rVV10 differs by 6% on 23 energies (of 36 meV per formula unit on average).", "In undoped crystals, on 33 energies (of 47 meV per formula unit on average), the differences from the RPA are 6% for r²SCAN+rVV10, 33% for r²SCAN, 13% for PBEsol, 35% for LDA and 50% for HSE06.", "A doped cell's stress-free phases are searched twice, the second time harder. So a lower form may remain.", "Another quasi-random arrangement of the dopants changed 84 energies between phases by 24% on average, and 28 meV per formula unit at most."], "doubts": ["Some of these results are doubtful; see the notes after them."], "energy_over_the_polar_phase_meV_per_formula_unit": {"monoclinic (P2₁/c)": {"r²SCAN+rVV10": -19.2, "r²SCAN": -36.9, "PBEsol": -38.9, "LDA": -25.4, "HSE06": -50.3, "methods_agree_on_the_sign": "yes"}, "antipolar orthorhombic (Pbca)": {"r²SCAN+rVV10": -18.1, "r²SCAN": -14.3, "PBEsol": -15.2, "LDA": -18.1, "HSE06": -10.5, "methods_agree_on_the_sign": "yes"}, "tetragonal (P4₂/nmc)": {"r²SCAN+rVV10": -55.8, "r²SCAN": -55.2, "PBEsol": -52.8, "LDA": -60.3, "HSE06": -59.9, "methods_agree_on_the_sign": "yes"}}, "lowest_of_these": {"r²SCAN+rVV10": "tetragonal", "r²SCAN": "tetragonal", "PBEsol": "tetragonal", "LDA": "tetragonal", "HSE06": "tetragonal"}, "r²SCAN+rVV10_over_the_polar_phase_in_two_other_quasi_random_arrangements_searched_once_meV_per_formula_unit": [{"monoclinic": -26.2, "antipolar": -22.2, "tetragonal": -27.1}, {"monoclinic": -16.8, "antipolar": 5.6, "tetragonal": -37.7}], "changes": {"from": "Hf0.5Zr0.5O2, stress-free", "the monoclinic (P2₁/c) phase's energy over the polar phase's, in meV per formula unit": {"r²SCAN+rVV10": 19.7, "r²SCAN": 18.8, "PBEsol": 17.5, "LDA": 18.8, "HSE06": 15.3, "methods_agree_on_the_sign": "yes"}, "the antipolar orthorhombic (Pbca) phase's energy over the polar phase's, in meV per formula unit": {"r²SCAN+rVV10": -1.3, "r²SCAN": -1.3, "PBEsol": -1.2, "LDA": -2.2, "HSE06": 0.0, "methods_agree_on_the_sign": "too close to tell"}, "the tetragonal (P4₂/nmc) phase's energy over the polar phase's, in meV per formula unit": {"r²SCAN+rVV10": -109.7, "r²SCAN": -111.6, "PBEsol": -103.3, "LDA": -99.5, "HSE06": -114.1, "methods_agree_on_the_sign": "yes"}, "the polar phase's gap, in eV": {"r²SCAN+rVV10": -0.54, "r²SCAN": -0.49, "PBEsol": -0.48, "LDA": -0.52, "HSE06": -0.58, "methods_agree_on_the_sign": "yes"}, "the polar phase's last filled and first empty levels, in eV": {"HSE06": [-0.01, -0.58]}}, "phases": {"polar orthorhombic (Pca2₁)": {"search": "PET-MAD relaxed 323 starts, of which 190 kept this phase, and r²SCAN+rVV10 refined 16.", "r²SCAN+rVV10": {"a_b_c_A": [5.235, 5.056, 5.069], "volume_per_cation_site_A3": 33.54, "by_element": {"Al": {"coordination": 5.0, "bond_A": 1.911, "bader_charge_e": 2.59}, "Hf": {"coordination": 6.5, "bond_A": 2.124, "bader_charge_e": 2.72}, "Zr": {"coordination": 6.4, "bond_A": 2.131, "bader_charge_e": 2.68}, "Gd": {"coordination": 6.3, "bond_A": 2.3, "bader_charge_e": 2.2}, "O": {"coordination": 3.2, "bond_A": 2.116, "bader_charge_e": -1.38}}, "mean_anion_shifts_from_fluorite_A": {"tetragonal_along_a": 0.34, "polar_along_c": 0.229, "antipolar_along_c": 0.248}, "rms_shift_from_the_pure_phase_A": 0.19}, "r²SCAN": {"a_b_c_A": [5.253, 5.066, 5.082]}, "PBEsol": {"a_b_c_A": [5.229, 5.048, 5.061]}, "LDA": {"a_b_c_A": [5.177, 5.012, 5.02]}, "gap_eV": {"r²SCAN+rVV10": 4.04, "r²SCAN": 4.09, "PBEsol": 3.55, "LDA": 3.53, "HSE06": 5.14}, "lowest_sites_found": [{"what": "anion vacancy", "bonded_sites": ["Al", "Zr", "Zr"], "nearest_dopant_A": 2.1, "nearest_vacancy_A": 5.8}, {"what": "anion vacancy", "bonded_sites": ["Al", "Gd", "Hf", "Hf"], "nearest_dopant_A": 2.1, "nearest_vacancy_A": 5.8}]}, "monoclinic (P2₁/c)": {"search": "PET-MAD relaxed 171 starts, of which 171 kept this phase, and r²SCAN+rVV10 refined 17.", "r²SCAN+rVV10": {"a_b_c_A": [5.304, 5.16, 5.171], "angles_deg": [90.0, 90.0, 99.9], "volume_per_cation_site_A3": 34.85, "by_element": {"Al": {"coordination": 4.9, "bond_A": 1.904, "bader_charge_e": 2.59}, "Hf": {"coordination": 6.5, "bond_A": 2.118, "bader_charge_e": 2.71}, "Zr": {"coordination": 6.5, "bond_A": 2.132, "bader_charge_e": 2.67}, "Gd": {"coordination": 6.8, "bond_A": 2.287, "bader_charge_e": 2.2}, "O": {"coordination": 3.3, "bond_A": 2.115, "bader_charge_e": -1.37}}}, "r²SCAN": {"a_b_c_A": [5.321, 5.177, 5.179], "angles_deg": [90.0, 90.0, 100.0]}, "PBEsol": {"a_b_c_A": [5.297, 5.154, 5.168], "angles_deg": [90.0, 90.0, 100.1]}, "LDA": {"a_b_c_A": [5.251, 5.111, 5.13], "angles_deg": [90.0, 90.0, 100.1]}, "gap_eV": {"r²SCAN+rVV10": 4.24, "r²SCAN": 4.27, "PBEsol": 3.76, "LDA": 3.73, "HSE06": 5.37}, "last_filled_and_first_empty_levels'_shifts_from_the_polar_phase_eV": {"HSE06": [0.01, 0.24]}, "lowest_sites_found": [{"what": "anion vacancy", "bonded_sites": ["Al", "Hf", "Zr"], "nearest_dopant_A": 2.0, "nearest_vacancy_A": 9.5}, {"what": "anion vacancy", "bonded_sites": ["Al", "Hf", "Zr"], "nearest_dopant_A": 2.0, "nearest_vacancy_A": 9.5}]}, "antipolar orthorhombic (Pbca)": {"search": "PET-MAD relaxed 171 starts, of which 171 kept this phase, and r²SCAN+rVV10 refined 18.", "r²SCAN+rVV10": {"a_b_c_A": [5.203, 5.044, 5.071], "volume_per_cation_site_A3": 33.27, "by_element": {"Al": {"coordination": 5.5, "bond_A": 1.932, "bader_charge_e": 2.6}, "Hf": {"coordination": 6.7, "bond_A": 2.126, "bader_charge_e": 2.72}, "Zr": {"coordination": 6.5, "bond_A": 2.137, "bader_charge_e": 2.68}, "Gd": {"coordination": 6.4, "bond_A": 2.308, "bader_charge_e": 2.21}, "O": {"coordination": 3.3, "bond_A": 2.12, "bader_charge_e": -1.37}}}, "r²SCAN": {"a_b_c_A": [5.221, 5.055, 5.085]}, "PBEsol": {"a_b_c_A": [5.197, 5.039, 5.065]}, "LDA": {"a_b_c_A": [5.151, 4.999, 5.023]}, "gap_eV": {"r²SCAN+rVV10": 4.34, "r²SCAN": 4.36, "PBEsol": 3.85, "LDA": 3.84, "HSE06": 5.47}, "last_filled_and_first_empty_levels'_shifts_from_the_polar_phase_eV": {"HSE06": [-0.01, 0.32]}, "lowest_sites_found": [{"what": "anion vacancy", "bonded_sites": ["Al", "Zr", "Zr"], "nearest_dopant_A": 2.1, "nearest_vacancy_A": 4.8}, {"what": "anion vacancy", "bonded_sites": ["Al", "Gd", "Hf", "Hf"], "nearest_dopant_A": 2.2, "nearest_vacancy_A": 4.8}]}, "tetragonal (P4₂/nmc)": {"search": "PET-MAD relaxed 171 starts, of which 171 kept this phase, and r²SCAN+rVV10 refined 13.", "r²SCAN+rVV10": {"a_b_c_A": [5.154, 5.1, 5.095], "volume_per_cation_site_A3": 33.48, "by_element": {"Al": {"coordination": 4.3, "bond_A": 1.829, "bader_charge_e": 2.58}, "Hf": {"coordination": 6.7, "bond_A": 2.133, "bader_charge_e": 2.73}, "Zr": {"coordination": 6.5, "bond_A": 2.142, "bader_charge_e": 2.69}, "Gd": {"coordination": 7.1, "bond_A": 2.349, "bader_charge_e": 2.22}, "O": {"coordination": 3.3, "bond_A": 2.12, "bader_charge_e": -1.38}}, "rms_shift_from_the_pure_phase_A": 0.4, "share_of_Hf_and_Zr_with_eight_bonds_of_those_that_vacancies_allow": 0.43}, "r²SCAN": {"a_b_c_A": [5.169, 5.112, 5.108]}, "PBEsol": {"a_b_c_A": [5.144, 5.093, 5.088]}, "LDA": {"a_b_c_A": [5.096, 5.051, 5.047]}, "gap_eV": {"r²SCAN+rVV10": 4.46, "r²SCAN": 4.46, "PBEsol": 3.98, "LDA": 3.99, "HSE06": 5.63}, "last_filled_and_first_empty_levels'_shifts_from_the_polar_phase_eV": {"HSE06": [0.04, 0.53]}, "lowest_sites_found": [{"what": "anion vacancy", "bonded_sites": ["Hf", "Hf", "Zr", "Zr"], "nearest_dopant_A": 4.0, "nearest_vacancy_A": 5.3}, {"what": "anion vacancy", "bonded_sites": ["Al", "Hf", "Zr", "Zr"], "nearest_dopant_A": 2.1, "nearest_vacancy_A": 5.3}]}, "non-polar orthorhombic (Pbcn)": {"search": "PET-MAD relaxed 427 starts, of which 97 kept this phase, and r²SCAN+rVV10 refined 9.", "not_found": "In r²SCAN+rVV10 it relaxed to a structure nearer to the tetragonal phase. It ended 0.34 Å rms from the pure tetragonal phase, with 0 atoms over 0.7 Å from its sites, and 36% of the way to the polar phase. That end lies at +10.2 meV per formula unit from the polar phase."}}, "r²SCAN+rVV10_structure_of_the_polar_phase": {"cell_A": [[10.47, 0.0, 0.0], [0.0, 10.111, 0.0], [0.0, 0.0, 10.137]], "fractional_positions": {"Al": "0.0030 0.0049 0.0148; 0.5260 0.4944 0.5071", "Hf": "0.0137 0.0142 0.4949; 0.9796 0.2362 0.7579; 0.0094 0.5076 0.5069; 0.9875 0.7427 0.2466; 0.2698 0.2453 0.4980; 0.2490 0.7552 0.5135; 0.4857 0.2407 0.2474; 0.4846 0.2479 0.7475; 0.5221 0.5048 0.9971; 0.4983 0.7541 0.2518; 0.7306 0.0139 0.7455; 0.7621 0.2427 0.9990; 0.7663 0.2420 0.4968; 0.7691 0.7437 0.9984", "Zr": "0.9839 0.2416 0.2426; 0.0175 0.5100 0.0028; 0.9856 0.7484 0.7551; 0.2329 0.0091 0.2428; 0.2345 0.0195 0.7402; 0.2628 0.2411 0.0020; 0.2324 0.5032 0.7443; 0.2738 0.7225 0.0147; 0.5089 0.0067 0.9896; 0.5130 0.0049 0.4918; 0.7371 0.0083 0.2392; 0.7262 0.5038 0.2578; 0.7363 0.5085 0.7445; 0.7660 0.7490 0.5047", "Gd": "0.2457 0.4989 0.2685; 0.4867 0.7341 0.7363", "O": "0.1305 0.1426 0.1238; 0.1163 0.1496 0.3750; 0.1315 0.1524 0.6277; 0.1005 0.0918 0.8827; 0.0701 0.4041 0.1762; 0.1736 0.4091 0.4556; 0.0583 0.4118 0.6907; 0.1800 0.4031 0.9224; 0.1335 0.6421 0.1327; 0.1117 0.6495 0.3873; 0.1307 0.6440 0.6352; 0.1229 0.6553 0.8835; 0.0782 0.9015 0.1458; 0.1755 0.9142 0.4170; 0.0728 0.9059 0.6651; 0.3846 0.0975 0.1221; 0.3668 0.1105 0.3710; 0.3837 0.1081 0.6198; 0.3564 0.1154 0.8689; 0.3232 0.3266 0.1712; 0.4243 0.3614 0.4175; 0.3150 0.3364 0.6789; 0.4350 0.3407 0.9268; 0.3984 0.6104 0.1323; 0.3757 0.5978 0.5762; 0.3679 0.5953 0.8776; 0.3227 0.8357 0.1862; 0.4193 0.8302 0.4258; 0.3098 0.8501 0.6727; 0.3843 0.8626 0.9225; 0.6324 0.1426 0.1202; 0.6173 0.1368 0.3716; 0.6319 0.1506 0.6206; 0.6065 0.1395 0.8696; 0.5706 0.4016 0.1675; 0.6742 0.4031 0.4335; 0.5599 0.4150 0.6736; 0.6825 0.4032 0.9185; 0.6438 0.6460 0.1289; 0.5670 0.6068 0.3670; 0.6403 0.6307 0.6078; 0.6241 0.6381 0.8786; 0.5746 0.9061 0.1563; 0.6626 0.8830 0.3950; 0.5777 0.9126 0.6543; 0.6703 0.8987 0.9115; 0.8871 0.0994 0.1130; 0.8643 0.1063 0.3706; 0.8836 0.1053 0.6222; 0.8483 0.1197 0.8666; 0.8140 0.3373 0.1786; 0.9274 0.3465 0.4237; 0.8194 0.3397 0.6751; 0.9350 0.3382 0.9338; 0.8885 0.6069 0.1282; 0.8554 0.6141 0.3780; 0.8858 0.6119 0.6294; 0.8702 0.6113 0.8775; 0.8250 0.8434 0.1705; 0.9287 0.8518 0.4187; 0.8205 0.8468 0.6741; 0.9371 0.8605 0.9259"}}, "notes_on_the_results": {"doubts": ["Of two searches for the stress-free monoclinic phase, before any neutral vacancy was added, the less distorted cell was kept, which lay 11% of the way to another phase or variant. The other, at 28%, was 6 meV per formula unit lower in r²SCAN+rVV10.", "The cell that is listed as tetragonal is so only on average. It has distorted with the cell's own period, and only 43% of the Hf and Zr that could have eight bonds keep them. An undistorted tetragonal phase would lie higher."]}, "run_times": ["one phase's search with PET-MAD, and its r²SCAN+rVV10 relaxations in our DFT code, 20 runs (94 atoms): 960 to 8,855 s each on 8 vCPUs (AMD EPYC, AMD EPYC 9755, Intel Xeon, Intel Xeon 6975P-C, Intel Xeon Platinum 8488C).", "tighter r²SCAN+rVV10 relaxations of the phases in our DFT code, 12 runs (94 atoms): 57 to 133 s each on 8 vCPUs (AMD EPYC 9755, Intel Xeon 6975P-C).", "r²SCAN+rVV10 single points in our DFT code, with a search for lower electronic states and Bader charges (94 atoms): 1,730 s on 8 vCPUs (AMD EPYC 9755).", "the phases, bands and saddle relaxed again in r²SCAN, in our DFT code, with steps from PET-MAD (94 atoms): 1,151 s on 8 vCPUs (AMD EPYC 9755).", "tighter r²SCAN relaxations of the phases in our DFT code (94 atoms): 283 s on 8 vCPUs (AMD EPYC 9755).", "r²SCAN single points in our DFT code, with a search for lower electronic states (94 atoms): 784 s on 8 vCPUs (AMD EPYC 9755).", "the phases, bands and saddle relaxed again in PBEsol, in our DFT code, with steps from PET-MAD (94 atoms): 873 s on 8 vCPUs (AMD EPYC 9755).", "tighter PBEsol relaxations of the phases in our DFT code (94 atoms): 178 s on 8 vCPUs (AMD EPYC 9755).", "PBEsol single points in our DFT code, with a search for lower electronic states (94 atoms): 379 s on 8 vCPUs (AMD EPYC 9755).", "the phases, bands and saddle relaxed again in LDA, in our DFT code, with steps from PET-MAD (94 atoms): 978 s on 8 vCPUs (AMD EPYC 9755).", "tighter LDA relaxations of the phases in our DFT code (94 atoms): 243 s on 8 vCPUs (AMD EPYC 9755).", "LDA single points in our DFT code, with a search for lower electronic states (94 atoms): 419 s on 8 vCPUs (AMD EPYC 9755).", "HSE06 single points in our DFT code, with a search for lower electronic states (94 atoms): 61 s on one H100.", "r²SCAN+rVV10 single points in our DFT code, with a search for lower electronic states, 2 runs (94 atoms): 274 s each on 8 vCPUs (AMD EPYC 9755, Intel Xeon 6975P-C)."]}